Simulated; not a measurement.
{"series": "dissociative adsorption, as the face changes (reaction: SiH₄(g) → SiH₃* + H*; crystal: GaN; cover of the other sites: none)", "what_changes": "the face", "about": "These values are gathered from the members' own records, and the series may have further members that aren't given here. A pair of members is compared in the methods that have both. The methods disagree on it if two put it in opposite orders, each by more than any stated margin, and it's otherwise too close to tell if one is within that margin. Signs are counted likewise. A percentage is null where the mean size is within the margin. Agreement between methods doesn't show that they're right.", "quantities": [{"quantity": "the barrier from the lowest earlier minimum on the surface to the saddle, in eV", "methods_and_checks": ["Plane-wave PAW DFT on slabs in the DFT code, with no zero-point terms. A learned potential proposed the structures, r²SCAN+rVV10 converged them, and any other method is a single point on those. This sort of step missed our check against measurements. Against 3 measured activation energies of hydrides' and HCl's sticking on Si(001) and Ge(001), with zero-point terms added and the lowest of our mechanisms for each, r²SCAN+rVV10 was off by 0.33 eV on average (98% of their mean size), and too low in each. On the same structures the error was 0.26 eV (77%) in HSE06-D3(BJ), 0.21 eV (62%) in rev-vdW-DF2, 0.19 eV (57%) in RPBE. An apparent activation energy of sticking is only a rough measure of the saddle's energy from the gas. RPBE has no dispersion term, so can put a state that dispersion binds, as it does a large adsorbed molecule, far too high. The methods' agreement is therefore also counted without it."], "members": [{"member": "(000-1)-2×2 with metal adatoms, at an adatom and the nearest rest atom (bare Ga and bare N)", "note": "Its own record lists a doubt. Its reaction energy is for the product in which SiH₃ goes to the N rest atom and H to the Ga adatom, and its other values are for a path on which SiH₃ goes to the Ga adatom and H to the N rest atom.", "r²SCAN+rVV10": 0.19, "HSE06-D3(BJ)": 0.11, "rev-vdW-DF2": 0.16, "RPBE": 0.23}, {"member": "(0001)-2×2 with metal adatoms, at an adatom and the nearest rest atom (bare Ga and bare Ga)", "note": "Its own record lists a doubt. In its lowest product a fragment is also bonded to a further atom of the surface, and other members may have missed such a form. Its reaction energy is for the product in which SiH₃ goes to the Ga rest atom and H to the Ga adatom, and its other values are for a path on which SiH₃ goes to the Ga adatom and H to the Ga rest atom.", "r²SCAN+rVV10": 0.32, "HSE06-D3(BJ)": 0.31, "rev-vdW-DF2": 0.32, "RPBE": 0.29, "ωB97M-V": 0.45}, {"member": "(10-10), at two bonded surface atoms (bare Ga and bare N)", "r²SCAN+rVV10": 0.19, "HSE06-D3(BJ)": 0.13, "rev-vdW-DF2": 0.24, "RPBE": 0.26, "ωB97M-V": 0.2}, {"member": "(11-20), at two bonded surface atoms (bare Ga and bare N)", "r²SCAN+rVV10": 0.45, "HSE06-D3(BJ)": 0.42, "rev-vdW-DF2": 0.46, "RPBE": 0.39, "ωB97M-V": 0.4}], "agreement": {"margin": 0.03, "all methods but RPBE": {"on_each_member's_sign": {"agree": 4, "disagree": 0}, "on_each_pair's_order": {"agree": 4, "disagree": 1, "too_close_to_tell": 1}}, "all methods": {"on_each_member's_sign": {"agree": 4, "disagree": 0}, "on_each_pair's_order": {"agree": 3, "disagree": 1, "too_close_to_tell": 2}}, "HSE06-D3(BJ) against r²SCAN+rVV10": {"on_each_member's_sign": {"agree": 4, "disagree": 0}, "on_each_pair's_order": {"agree": 5, "disagree": 0, "too_close_to_tell": 1}, "mean_difference": -0.045, "mean_absolute_difference_as_percent_of_the_mean_size": 15.7, "mean_absolute_difference_in_changes_between_members_as_percent_of_their_mean_size": 26.4}, "rev-vdW-DF2 against r²SCAN+rVV10": {"on_each_member's_sign": {"agree": 4, "disagree": 0}, "on_each_pair's_order": {"agree": 5, "disagree": 0, "too_close_to_tell": 1}, "mean_difference": 0.0075, "mean_absolute_difference_as_percent_of_the_mean_size": 7.8, "mean_absolute_difference_in_changes_between_members_as_percent_of_their_mean_size": 27.5}, "ωB97M-V against r²SCAN+rVV10": {"on_each_member's_sign": {"agree": 3, "disagree": 0}, "on_each_pair's_order": {"agree": 2, "disagree": 1}, "mean_difference": 0.03, "mean_absolute_difference_as_percent_of_the_mean_size": 19.8, "mean_absolute_difference_in_changes_between_members_as_percent_of_their_mean_size": 69.2}, "RPBE against r²SCAN+rVV10": {"on_each_member's_sign": {"agree": 4, "disagree": 0}, "on_each_pair's_order": {"agree": 4, "disagree": 0, "too_close_to_tell": 2}, "mean_difference": 0.005, "mean_absolute_difference_as_percent_of_the_mean_size": 17.4, "mean_absolute_difference_in_changes_between_members_as_percent_of_their_mean_size": 50.5}}}, {"quantity": "the largest rise on the whole way from the reactants to the products, any desorption included, in eV", "methods_and_checks": ["Plane-wave PAW DFT on slabs in the DFT code, with no zero-point terms. A learned potential proposed the structures, r²SCAN+rVV10 converged them, and any other method is a single point on those. This sort of step missed our check against measurements. Against 3 measured activation energies of hydrides' and HCl's sticking on Si(001) and Ge(001), with zero-point terms added and the lowest of our mechanisms for each, r²SCAN+rVV10 was off by 0.33 eV on average (98% of their mean size), and too low in each. On the same structures the error was 0.26 eV (77%) in HSE06-D3(BJ), 0.21 eV (62%) in rev-vdW-DF2, 0.19 eV (57%) in RPBE. An apparent activation energy of sticking is only a rough measure of the saddle's energy from the gas. RPBE has no dispersion term, so can put a state that dispersion binds, as it does a large adsorbed molecule, far too high. The methods' agreement is therefore also counted without it."], "members": [{"member": "(000-1)-2×2 with metal adatoms, at an adatom and the nearest rest atom (bare Ga and bare N)", "note": "Its own record lists a doubt. Its reaction energy is for the product in which SiH₃ goes to the N rest atom and H to the Ga adatom, and its other values are for a path on which SiH₃ goes to the Ga adatom and H to the N rest atom.", "r²SCAN+rVV10": 0.19, "HSE06-D3(BJ)": 0.11, "rev-vdW-DF2": 0.16, "RPBE": 0.28}, {"member": "(0001)-2×2 with metal adatoms, at an adatom and the nearest rest atom (bare Ga and bare Ga)", "note": "Its own record lists a doubt. In its lowest product a fragment is also bonded to a further atom of the surface, and other members may have missed such a form. Its reaction energy is for the product in which SiH₃ goes to the Ga rest atom and H to the Ga adatom, and its other values are for a path on which SiH₃ goes to the Ga adatom and H to the Ga rest atom.", "r²SCAN+rVV10": 0.32, "HSE06-D3(BJ)": 0.31, "rev-vdW-DF2": 0.32, "RPBE": 0.4, "ωB97M-V": 0.45}, {"member": "(10-10), at two bonded surface atoms (bare Ga and bare N)", "r²SCAN+rVV10": 0.19, "HSE06-D3(BJ)": 0.13, "rev-vdW-DF2": 0.24, "RPBE": 0.31, "ωB97M-V": 0.2}, {"member": "(11-20), at two bonded surface atoms (bare Ga and bare N)", "r²SCAN+rVV10": 0.45, "HSE06-D3(BJ)": 0.42, "rev-vdW-DF2": 0.46, "RPBE": 0.51, "ωB97M-V": 0.4}], "agreement": {"margin": 0.03, "all methods but RPBE": {"on_each_member's_sign": {"agree": 4, "disagree": 0}, "on_each_pair's_order": {"agree": 4, "disagree": 1, "too_close_to_tell": 1}}, "all methods": {"on_each_member's_sign": {"agree": 4, "disagree": 0}, "on_each_pair's_order": {"agree": 4, "disagree": 1, "too_close_to_tell": 1}}, "HSE06-D3(BJ) against r²SCAN+rVV10": {"on_each_member's_sign": {"agree": 4, "disagree": 0}, "on_each_pair's_order": {"agree": 5, "disagree": 0, "too_close_to_tell": 1}, "mean_difference": -0.045, "mean_absolute_difference_as_percent_of_the_mean_size": 15.7, "mean_absolute_difference_in_changes_between_members_as_percent_of_their_mean_size": 26.4}, "rev-vdW-DF2 against r²SCAN+rVV10": {"on_each_member's_sign": {"agree": 4, "disagree": 0}, "on_each_pair's_order": {"agree": 5, "disagree": 0, "too_close_to_tell": 1}, "mean_difference": 0.0075, "mean_absolute_difference_as_percent_of_the_mean_size": 7.8, "mean_absolute_difference_in_changes_between_members_as_percent_of_their_mean_size": 27.5}, "ωB97M-V against r²SCAN+rVV10": {"on_each_member's_sign": {"agree": 3, "disagree": 0}, "on_each_pair's_order": {"agree": 2, "disagree": 1}, "mean_difference": 0.03, "mean_absolute_difference_as_percent_of_the_mean_size": 19.8, "mean_absolute_difference_in_changes_between_members_as_percent_of_their_mean_size": 69.2}, "RPBE against r²SCAN+rVV10": {"on_each_member's_sign": {"agree": 4, "disagree": 0}, "on_each_pair's_order": {"agree": 5, "disagree": 0, "too_close_to_tell": 1}, "mean_difference": 0.0875, "mean_absolute_difference_as_percent_of_the_mean_size": 30.4, "mean_absolute_difference_in_changes_between_members_as_percent_of_their_mean_size": 20.9}}}, {"quantity": "the saddle's energy from the gas, in eV", "methods_and_checks": ["Plane-wave PAW DFT on slabs in the DFT code, with no zero-point terms. A learned potential proposed the structures, r²SCAN+rVV10 converged them, and any other method is a single point on those. This sort of step missed our check against measurements. Against 3 measured activation energies of hydrides' and HCl's sticking on Si(001) and Ge(001), with zero-point terms added and the lowest of our mechanisms for each, r²SCAN+rVV10 was off by 0.33 eV on average (98% of their mean size), and too low in each. On the same structures the error was 0.26 eV (77%) in HSE06-D3(BJ), 0.21 eV (62%) in rev-vdW-DF2, 0.19 eV (57%) in RPBE. An apparent activation energy of sticking is only a rough measure of the saddle's energy from the gas. RPBE has no dispersion term, so can put a state that dispersion binds, as it does a large adsorbed molecule, far too high. The methods' agreement is therefore also counted without it."], "members": [{"member": "(000-1)-2×2 with metal adatoms, at an adatom and the nearest rest atom (bare Ga and bare N)", "note": "Its own record lists a doubt. Its reaction energy is for the product in which SiH₃ goes to the N rest atom and H to the Ga adatom, and its other values are for a path on which SiH₃ goes to the Ga adatom and H to the N rest atom.", "r²SCAN+rVV10": -0.25, "HSE06-D3(BJ)": -0.45, "rev-vdW-DF2": -0.15, "RPBE": 0.28}, {"member": "(0001)-2×2 with metal adatoms, at an adatom and the nearest rest atom (bare Ga and bare Ga)", "note": "Its own record lists a doubt. In its lowest product a fragment is also bonded to a further atom of the surface, and other members may have missed such a form. Its reaction energy is for the product in which SiH₃ goes to the Ga rest atom and H to the Ga adatom, and its other values are for a path on which SiH₃ goes to the Ga adatom and H to the Ga rest atom.", "r²SCAN+rVV10": -0.25, "HSE06-D3(BJ)": -0.35, "rev-vdW-DF2": -0.11, "RPBE": 0.4, "ωB97M-V": -0.13}, {"member": "(10-10), at two bonded surface atoms (bare Ga and bare N)", "r²SCAN+rVV10": -0.29, "HSE06-D3(BJ)": -0.44, "rev-vdW-DF2": -0.16, "RPBE": 0.31, "ωB97M-V": -0.29}, {"member": "(11-20), at two bonded surface atoms (bare Ga and bare N)", "r²SCAN+rVV10": -0.25, "HSE06-D3(BJ)": -0.38, "rev-vdW-DF2": -0.08, "RPBE": 0.51, "ωB97M-V": -0.16}], "agreement": {"margin": 0.03, "all methods but RPBE": {"on_each_member's_sign": {"agree": 4, "disagree": 0}, "on_each_pair's_order": {"agree": 2, "disagree": 0, "too_close_to_tell": 4}}, "all methods": {"on_each_member's_sign": {"agree": 0, "disagree": 4}, "on_each_pair's_order": {"agree": 2, "disagree": 0, "too_close_to_tell": 4}}, "HSE06-D3(BJ) against r²SCAN+rVV10": {"on_each_member's_sign": {"agree": 4, "disagree": 0}, "on_each_pair's_order": {"agree": 2, "disagree": 0, "too_close_to_tell": 4}, "mean_difference": -0.145, "mean_absolute_difference_as_percent_of_the_mean_size": 55.8, "mean_absolute_difference_in_changes_between_members_as_percent_of_their_mean_size": null}, "rev-vdW-DF2 against r²SCAN+rVV10": {"on_each_member's_sign": {"agree": 4, "disagree": 0}, "on_each_pair's_order": {"agree": 2, "disagree": 0, "too_close_to_tell": 4}, "mean_difference": 0.135, "mean_absolute_difference_as_percent_of_the_mean_size": 51.9, "mean_absolute_difference_in_changes_between_members_as_percent_of_their_mean_size": null}, "ωB97M-V against r²SCAN+rVV10": {"on_each_member's_sign": {"agree": 3, "disagree": 0}, "on_each_pair's_order": {"agree": 2, "disagree": 0, "too_close_to_tell": 1}, "mean_difference": 0.07, "mean_absolute_difference_as_percent_of_the_mean_size": 26.6, "mean_absolute_difference_in_changes_between_members_as_percent_of_their_mean_size": null}, "RPBE against r²SCAN+rVV10": {"on_each_member's_sign": {"agree": 0, "disagree": 4}, "on_each_pair's_order": {"agree": 2, "disagree": 0, "too_close_to_tell": 4}, "mean_difference": 0.635, "mean_absolute_difference_as_percent_of_the_mean_size": 244.2, "mean_absolute_difference_in_changes_between_members_as_percent_of_their_mean_size": null}}}, {"quantity": "the adsorption energy, in eV", "methods_and_checks": ["Plane-wave PAW DFT on slabs in the DFT code, with no zero-point terms. A learned potential proposed the structures, r²SCAN+rVV10 converged them, and any other method is a single point on those. This sort of step missed our check against measurements. Against 3 measured activation energies of hydrides' and HCl's sticking on Si(001) and Ge(001), with zero-point terms added and the lowest of our mechanisms for each, r²SCAN+rVV10 was off by 0.33 eV on average (98% of their mean size), and too low in each. On the same structures the error was 0.26 eV (77%) in HSE06-D3(BJ), 0.21 eV (62%) in rev-vdW-DF2, 0.19 eV (57%) in RPBE. An apparent activation energy of sticking is only a rough measure of the saddle's energy from the gas. RPBE has no dispersion term, so can put a state that dispersion binds, as it does a large adsorbed molecule, far too high. The methods' agreement is therefore also counted without it."], "members": [{"member": "(000-1)-2×2 with metal adatoms, at an adatom and the nearest rest atom (bare Ga and bare N)", "note": "Its own record lists a doubt. Its reaction energy is for the product in which SiH₃ goes to the N rest atom and H to the Ga adatom, and its other values are for a path on which SiH₃ goes to the Ga adatom and H to the N rest atom.", "r²SCAN+rVV10": -0.45, "HSE06-D3(BJ)": -0.57, "rev-vdW-DF2": -0.31, "RPBE": 0.05}, {"member": "(0001)-2×2 with metal adatoms, at an adatom and the nearest rest atom (bare Ga and bare Ga)", "note": "Its own record lists a doubt. In its lowest product a fragment is also bonded to a further atom of the surface, and other members may have missed such a form. Its reaction energy is for the product in which SiH₃ goes to the Ga rest atom and H to the Ga adatom, and its other values are for a path on which SiH₃ goes to the Ga adatom and H to the Ga rest atom.", "r²SCAN+rVV10": -0.57, "HSE06-D3(BJ)": -0.66, "rev-vdW-DF2": -0.44, "RPBE": 0.11, "ωB97M-V": -0.58}, {"member": "(10-10), at two bonded surface atoms (bare Ga and bare N)", "r²SCAN+rVV10": -0.49, "HSE06-D3(BJ)": -0.57, "rev-vdW-DF2": -0.41, "RPBE": 0.05, "ωB97M-V": -0.49}, {"member": "(11-20), at two bonded surface atoms (bare Ga and bare N)", "r²SCAN+rVV10": -0.7, "HSE06-D3(BJ)": -0.79, "rev-vdW-DF2": -0.54, "RPBE": 0.12, "ωB97M-V": -0.56}], "agreement": {"margin": 0.03, "all methods but RPBE": {"on_each_member's_sign": {"agree": 4, "disagree": 0}, "on_each_pair's_order": {"agree": 3, "disagree": 0, "too_close_to_tell": 3}}, "all methods": {"on_each_member's_sign": {"agree": 0, "disagree": 4}, "on_each_pair's_order": {"agree": 0, "disagree": 4, "too_close_to_tell": 2}}, "HSE06-D3(BJ) against r²SCAN+rVV10": {"on_each_member's_sign": {"agree": 4, "disagree": 0}, "on_each_pair's_order": {"agree": 5, "disagree": 0, "too_close_to_tell": 1}, "mean_difference": -0.095, "mean_absolute_difference_as_percent_of_the_mean_size": 17.2, "mean_absolute_difference_in_changes_between_members_as_percent_of_their_mean_size": 14.5}, "rev-vdW-DF2 against r²SCAN+rVV10": {"on_each_member's_sign": {"agree": 4, "disagree": 0}, "on_each_pair's_order": {"agree": 5, "disagree": 0, "too_close_to_tell": 1}, "mean_difference": 0.127, "mean_absolute_difference_as_percent_of_the_mean_size": 23.1, "mean_absolute_difference_in_changes_between_members_as_percent_of_their_mean_size": 30.1}, "ωB97M-V against r²SCAN+rVV10": {"on_each_member's_sign": {"agree": 3, "disagree": 0}, "on_each_pair's_order": {"agree": 2, "disagree": 0, "too_close_to_tell": 1}, "mean_difference": 0.0433, "mean_absolute_difference_as_percent_of_the_mean_size": 8.5, "mean_absolute_difference_in_changes_between_members_as_percent_of_their_mean_size": 71.4}, "RPBE against r²SCAN+rVV10": {"on_each_member's_sign": {"agree": 0, "disagree": 4}, "on_each_pair's_order": {"agree": 0, "disagree": 4, "too_close_to_tell": 2}, "mean_difference": 0.635, "mean_absolute_difference_as_percent_of_the_mean_size": 114.9, "mean_absolute_difference_in_changes_between_members_as_percent_of_their_mean_size": 132.5}}}, {"quantity": "the reaction energy, in eV", "methods_and_checks": ["Plane-wave PAW DFT on slabs in the DFT code, with no zero-point terms. A learned potential proposed the structures, r²SCAN+rVV10 converged them, and any other method is a single point on those. This sort of step missed our check against measurements. Against 3 measured activation energies of hydrides' and HCl's sticking on Si(001) and Ge(001), with zero-point terms added and the lowest of our mechanisms for each, r²SCAN+rVV10 was off by 0.33 eV on average (98% of their mean size), and too low in each. On the same structures the error was 0.26 eV (77%) in HSE06-D3(BJ), 0.21 eV (62%) in rev-vdW-DF2, 0.19 eV (57%) in RPBE. An apparent activation energy of sticking is only a rough measure of the saddle's energy from the gas. RPBE has no dispersion term, so can put a state that dispersion binds, as it does a large adsorbed molecule, far too high. The methods' agreement is therefore also counted without it."], "members": [{"member": "(000-1)-2×2 with metal adatoms, at an adatom and the nearest rest atom (bare Ga and bare N)", "note": "Its own record lists a doubt. In RPBE another of its products lies lower. Its reaction energy is for the product in which SiH₃ goes to the N rest atom and H to the Ga adatom, and its other values are for a path on which SiH₃ goes to the Ga adatom and H to the N rest atom.", "r²SCAN+rVV10": -3.28, "HSE06-D3(BJ)": -3.58, "rev-vdW-DF2": -2.97, "RPBE": -2.32}, {"member": "(0001)-2×2 with metal adatoms, at an adatom and the nearest rest atom (bare Ga and bare Ga)", "note": "Its own record lists a doubt. In its lowest product a fragment is also bonded to a further atom of the surface, and other members may have missed such a form. Its reaction energy is for the product in which SiH₃ goes to the Ga rest atom and H to the Ga adatom, and its other values are for a path on which SiH₃ goes to the Ga adatom and H to the Ga rest atom.", "r²SCAN+rVV10": -1.5, "HSE06-D3(BJ)": -1.7, "rev-vdW-DF2": -1.31, "RPBE": -0.7}, {"member": "(10-10), at two bonded surface atoms (bare Ga and bare N)", "r²SCAN+rVV10": -2.53, "HSE06-D3(BJ)": -2.66, "rev-vdW-DF2": -2.28, "RPBE": -1.61, "ωB97M-V": -2.6}, {"member": "(11-20), at two bonded surface atoms (bare Ga and bare N)", "r²SCAN+rVV10": -1.91, "HSE06-D3(BJ)": -2.0, "rev-vdW-DF2": -1.67, "RPBE": -0.92, "ωB97M-V": -1.96}], "agreement": {"margin": 0.03, "all methods but RPBE": {"on_each_member's_sign": {"agree": 4, "disagree": 0}, "on_each_pair's_order": {"agree": 6, "disagree": 0}}, "all methods": {"on_each_member's_sign": {"agree": 4, "disagree": 0}, "on_each_pair's_order": {"agree": 6, "disagree": 0}}, "HSE06-D3(BJ) against r²SCAN+rVV10": {"on_each_member's_sign": {"agree": 4, "disagree": 0}, "on_each_pair's_order": {"agree": 6, "disagree": 0}, "mean_difference": -0.18, "mean_absolute_difference_as_percent_of_the_mean_size": 7.8, "mean_absolute_difference_in_changes_between_members_as_percent_of_their_mean_size": 11.7}, "rev-vdW-DF2 against r²SCAN+rVV10": {"on_each_member's_sign": {"agree": 4, "disagree": 0}, "on_each_pair's_order": {"agree": 6, "disagree": 0}, "mean_difference": 0.247, "mean_absolute_difference_as_percent_of_the_mean_size": 10.7, "mean_absolute_difference_in_changes_between_members_as_percent_of_their_mean_size": 6.2}, "ωB97M-V against r²SCAN+rVV10": {"on_each_member's_sign": {"agree": 2, "disagree": 0}, "on_each_pair's_order": {"agree": 1, "disagree": 0}, "mean_difference": -0.06, "mean_absolute_difference_as_percent_of_the_mean_size": 2.7, "mean_absolute_difference_in_changes_between_members_as_percent_of_their_mean_size": 3.2}, "RPBE against r²SCAN+rVV10": {"on_each_member's_sign": {"agree": 4, "disagree": 0}, "on_each_pair's_order": {"agree": 6, "disagree": 0}, "mean_difference": 0.917, "mean_absolute_difference_as_percent_of_the_mean_size": 39.8, "mean_absolute_difference_in_changes_between_members_as_percent_of_their_mean_size": 10.2}}}]}